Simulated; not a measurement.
{"formula": "YSc3O6", "space_group": "P2_1/m", "property": "surface energy and band edges", "of": {"face": "(1 0 -1)", "terminations": ["ScO, with O at 0.22 Å beneath it as cut", "2 O, with Y at 0.17 Å beneath it as cut"]}, "method": {"name": "r²SCAN on a slab, with HSE06 for the band edges that are marked so", "program": "dft", "known_error": "In our tests on ten faces, ionisation energies were on average 0.4 eV off in HSE06 and 0.8 in r²SCAN, and up to 1.1 and 1.7 too low (MgO), and seven faces' affinities 0.3 and 0.4 eV off on average, and up to 0.9 and 1.2; the surface energy is untested."}, "notes": ["The band edges are the crystal's own, and leave out the face's states in the gap, which either side may hold.", "The cut breaks 15.3 Sc–O (2.05 to 2.33 Å) and 9.2 Y–O (2.42 to 2.49 Å) bonds per nm², for the two new faces together.", "The slab's two sides differ, so its energy and stress are their means, and any pair of numbers is in the order of the terminations.", "The slab is bare and stoichiometric. A learned potential (PET-OMat) chose its cut and starting positions, from which r²SCAN relaxed it, with its middle held. A reconstruction may have been missed.", "The remaining notes are on the crystal's structure and ground state.", "The gap in r²SCAN is typically 20 to 30% too narrow, by our tests."], "structure": {"cell": {"a": 8.65, "b": 3.183, "c": 8.791, "beta": 108.04}, "sites": [["Y", "2e", 0.0567, 0.25, 0.1948], ["Sc", "2e", 0.1676, 0.25, 0.5907], ["Sc", "2e", 0.4519, 0.25, 0.3308], ["Sc", "2e", 0.677, 0.25, 0.0091], ["O", "2e", 0.1179, 0.25, 0.9559], ["O", "2e", 0.3975, 0.25, 0.5584], ["O", "2e", 0.465, 0.25, 0.102], ["O", "2e", 0.7219, 0.25, 0.7703], ["O", "2e", 0.7949, 0.25, 0.2573], ["O", "2e", 0.9243, 0.25, 0.5924]], "relaxed_in": "r²SCAN", "starting_structure": "a calculated one from the Alexandria database", "slab": {"atoms": 60, "thickness_A": 21.2, "surface_cell": {"a": 3.18, "b": 10.25, "gamma": 90.0}}}, "values": {"mean_surface_energy_J_per_m2": 1.48, "ionisation_energy_eV": [6.95, 5.24], "electron_affinity_eV": [3.76, 2.05], "ionisation_energy_hse06_eV": [7.71, 5.91], "electron_affinity_hse06_eV": [3.44, 1.64], "filled_surface_states_above_valence_top_eV": 0.26, "mean_tensile_surface_stress_averaged_over_directions_N_per_m": -1.0, "outer_atoms_move_out_from_slab_middle_A": [{"O": -0.07, "Sc": -0.18}, {"O": -0.05}]}, "ground_state": {"method": "r²SCAN", "program": "dft", "energy_above_hull_meV_per_atom": 42, "magnetic_order": "none"}, "run_times": {"this_property": ["The learned potential PET-OMat, first guess at the structure, which DFT may not use (20 atoms): 10 s on 4 vCPUs (Intel Xeon).", "The learned potential PET-OMat, screening and relaxations of candidate slabs, 3 runs (at most 128 atoms): from 68 s (1 face) to 6.0 min (13 faces) on 16 vCPUs, summing to 9.7 min.", "r²SCAN relaxation in a fixed cell, 6 runs (cell with vacuum): from 17 s (60 atoms, 12 k-points, 5 steps) to 51 s (60 atoms, 12 k-points, 7 steps) on 16 vCPUs (AMD EPYC), summing to 3.3 min.", "r²SCAN single point, 6 runs: from 8 s (20 atoms, 63 k-points) to 1.7 min (80 atoms, 7 k-points, cell with vacuum) on 4 vCPUs, summing to 2.8 min.", "r²SCAN single point, 7 runs (cell with vacuum): from 11 s (80 atoms, 4 k-points) to 42 s (120 atoms, 7 k-points) on 16 vCPUs (AMD EPYC), summing to 2.4 min.", "r²SCAN single point with band energies, 3 runs (cell with vacuum): from 26 s (60 atoms, 21 k-points, bands at 28 k-points) to 59 s (120 atoms, 7 k-points, bands at 16 k-points) on 16 vCPUs (AMD EPYC), summing to 2.1 min.", "r²SCAN single point with band energies, 2 runs (20 atoms, bands at 1 k-point): 7 s (36 k-points) and 8 s (30 k-points) on 4 vCPUs (AMD EPYC).", "HSE06 single point (20 atoms, 30 k-points): 11 s on 16 vCPUs (AMD EPYC).", "HSE06 single point (80 atoms, 4 k-points, cell with vacuum): 21 min on 32 vCPUs (AMD EPYC).", "HSE06 single point, 2 runs (40 atoms, 8 k-points, cell with vacuum): 4.5 to 7.5 min each on 16 vCPUs (AMD EPYC).", "Together these used 19 vCPU-hours.", "These runs were for 3 cuts of its faces together."]}}